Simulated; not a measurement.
{"formula": "Ta2Co3P", "space_group": "P6_3/mmc", "property": "optical response and colour of a metal", "method": {"name": "r²SCAN", "program": "dft", "known_error": "In our tests on 21 metals, its reflectance near 633 nm missed the measured one by 4 percentage points in the median, but by 19 to 28 in copper, TiN and AuAl₂, and in an earlier test by 38 in VN."}, "notes": ["The spectrum is that of independent particles, without local fields or spin–orbit coupling. The free electrons' damping isn't calculated, but taken as 0.1 eV. The transitions between bands are smeared by 0.1 eV, and their lifetimes, which would smooth peaks and dips, are left out.", "A reflectance is a flat surface's at normal incidence, and the colour is that of its mirror reflection in daylight. They and ε are means over polarisations. The film is free-standing and has that mean ε, and the sunlight is AM1.5G. The sphere is far smaller than the wavelength, and a value for a range is a mean over photon energy. The dip is the lowest clear local minimum from 390 to 750 nm, and its place is only rough.", "These are the figures of the magnetic order that is given, and can change much with that order. The plasma energy and colour can be far off if the moments are false.", "The lowest plasmon is taken as the first energy at which ε₁ rises through zero with an ε₂ under 2, or under 5 if that zero is sharp. The strongest peak of energy loss can lie far higher. Over 8 eV ε₁ often grazes zero, so the plasmon can be many eV wide, and another zero could have counted. Its energy hasn't been tested against measurement.", "The remaining notes are on the crystal's structure and ground state.", "r²SCAN puts the magnetic metals Cr, Fe and Co too low in energy beside many of their compounds, so one that has been made can seem unstable, most of all where that element is among its competing phases."], "caution": "The crystal's structure or ground state is in some doubt; see the notes after the results.", "structure": {"cell": {"a": 4.786, "c": 7.404}, "sites": [["Ta", "4f", "1/3", "2/3", 0.0607], ["Co", "6h", 0.8327, 0.6654, 0.25], ["P", "2a", 0, 0, 0]], "relaxed_in": "r²SCAN", "starting_structure": "a calculated one from the Alexandria database"}, "values": {"unscreened_plasma_energy_of_free_electrons_eV": 3.03, "least_unscreened_plasma_energy_over_polarisations_eV": 2.46, "polarisation_of_plasmon_and_onset": "along c", "lowest_plasmon_eV": 22.93, "interband_onset_eV": null, "reflectance_percent": {"450 nm": 51, "550 nm": 51, "633 nm": 59, "650 nm": 60}, "permittivity_at_633_nm": {"ε1": -3.3, "ε2": 22}, "dip_in_reflectance": {"wavelength_nm": 510, "reflectance_percent": 49}, "interband_ε2": {"0.5 eV": 80, "0.75 eV": 59, "1 eV": 44, "1.25 eV": 42, "1.5 eV": 36, "2 eV": 21, "3 eV": 20, "5 eV": 12}, "plasmonic_quality_−ε1/ε2_at_633_nm": 0.15, "colour_CIELAB": {"L*": 77, "a*": 5, "b*": 1, "C*": 5}, "sunlight_absorbed_by_an_opaque_piece_percent": 40, "daylight_through_a_10_nm_film_percent": 23, "width_of_hyperbolic_range_eV": 0.0, "absorption_of_a_small_sphere_in_water_um2_per_um3": {"400 to 700 nm": 12, "700 to 1350 nm": 3.8}, "mean_interband_ε2_from_800_to_2500_nm": 50}, "ground_state": {"method": "r²SCAN", "program": "dft", "energy_above_hull_meV_per_atom": 56, "magnetic_order": "ferromagnetic", "kind_of_order_is_decided_in_this_method": false}, "notes_on_the_results": {"notes": ["The free electrons' plasma energy is 3.03 eV (2.5 across c and 3.9 along c). The plasmon is given for light polarised along c, where the crystal conducts best. That polarisation's ε₁ first rises through zero at 1.54 eV, but with an ε₂ of 27 that is too damped to count as a plasmon. The lowest zero that is sharp, or has little loss, is the plasmon at 22.93 eV.", "For light polarised along c, the ε₂ of the transitions between bands is already over 1 at 0.3 eV, the lowest energy that is looked at, so no onset is given. A clear window, in which it stays under 1 just above the plasmon, is looked for only where the plasmon lies under 5 eV.", "At 633 nm, by axis, ε is −6.6 + 23i across c and 3.3 + 21i along c. Depending on the polarisation, it reflects 62% across c and 52% along c, a contrast of 9 points by the unrounded values.", "The absorption of a small sphere of it in water has no strong, clear peak between 0.5 and 5 eV, but rises to 40 μm² per μm³ by 5 eV. The sphere's plasmon needs ε₁ near −3.5 and a small ε₂.", "From 0.37 eV to 1.44 eV, ε₁ is negative for one polarisation and positive for another, and that is the widest of several such stretches. But to count as hyperbolic it has to be larger in size than ε₂ in both, and no such range is 0.05 eV wide. Within that stretch it comes nearest at 1.06 eV, where ε is 15 + 46i across c and −13 + 39i along c.", "The remaining notes are on the crystal's structure and ground state.", "The magnetic order is undecided, since the lowest states are too close to rank with confidence. DFT often gives a metal weak moments that the real one lacks, so this one's may not be real."]}, "run_times": {"this_property": ["r²SCAN single point with independent-particle optics (12 atoms, 847 k-points, 182 bands, k·p interpolation between the k-points, spin-polarised): 67 s on 16 vCPUs (AMD EPYC)."]}}